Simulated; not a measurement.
{"title": "the first reaction of H₂O₂ near the Si–Ge dimer bond of (*Ge)₂(*GeH)SiH, on Si₀.₅Ge₀.₅(100)-(2×1), with one H on each dimer atom, at site 4", "sort": "an etchant's first reaction at a bond", "process": "chemical etching, by neutral molecules or atoms in a vacuum, with no ions, light or solvent", "equation": "the surface + H₂O₂(g) → H₂O (near the surface, with no covalent bond to it) + O (on its neighbour Ge45 and the site's own Si53), with the surface's Ge45–Si53 parted", "notation": "A star marks an atom that is bound to the rest of the solid, a dot a dangling bond, and (g) one molecule or atom in the gas.", "surface": "Si₀.₅Ge₀.₅(100)-(2×1), with one H on each dimer atom.", "molecules": ["H₂O₂, hydrogen peroxide"], "method": {"slab": "The slab was cut from the bulk crystal, with 7 atomic layers and an H-capped back. The lowest 2 layers and their H are held. For this record DFT relaxed all but the 32 held atoms of the slab's 80 (Ge₂₈Si₂₈H₂₄), in a periodic cell of 11.07 by 11.07 Å at 90° (1.22 nm²) that is 25 Å high.", "dft": "Plane-wave PAW DFT, with a cutoff of 540 eV (around which the plane waves fade out), a 2×2 mesh of k-points shifted from Γ by 0.5 and 0.5 of a step, Gaussian smearing of 0.01 eV and a dipole correction. Each gas is one molecule in a box, at the same cutoff. Structures were converged on r²SCAN+rVV10's own forces, to 0.03 eV/Å unless a doubt says otherwise, by our optimiser, in which a learned potential only chooses the next point. Each energy is then a single point with a search for lower electronic states, magnetic ones included. The values in HSE06-D3(BJ), rev-vdW-DF2 and RPBE are such single points on r²SCAN+rVV10's structures, and not those methods' own minima or saddles. RPBE has no dispersion term, so can put a state that dispersion binds, as it does a large adsorbed molecule, far too high.", "search": "Paths were searched with the potential PET-MAD (PET-MAD-S 1.6, learned from r²SCAN without spin), with D3(BJ) added. From 3 choices of reacting atoms it relaxed 109 poses with the bonds half made, tried to climb from 19 of them to saddles, and drove the bonds from 10 other starts, and found 16 paths, repeats included. The choices were of these sorts: end on; side on. 6 of the lowest paths were then tried in DFT. The record gives one that runs downhill from the gas if there is one, and otherwise the lowest, preferring those without side reactions. Each saddle has a negative curvature in DFT, and was followed down on both sides. A lower path, or another reaction altogether, may exist. Any barrier between the gas and the path's start wasn't searched for in DFT. Beside those counts, a second search from 40 new starts, with another learned potential, offered DFT no further path. Paths that begin after some other reaction were refused. DFT also relaxed an adsorbed form that an earlier search had met on this surface, for this step or another. That gave the adsorbed complex.", "clusters": "A value “on a cluster” is the slab's in HSE06-D3(BJ), plus the named method's less HSE06-D3(BJ)'s on H18Ge4O2Si5, which is cut from each structure around the reacting atoms, with H on its 12 cut bonds. A gas is its own cluster. Those runs are the DFT code's, all-electron and scalar-relativistic, with the functionals in x2c-TZVPPall with added diffuse functions, and with no counterpoise correction. Whatever the cluster leaves out, such as most of a molecule's binding by dispersion, stays the hybrid's. As a test of the cut, the change from r²SCAN+rVV10 to HSE06-D3(BJ) in the barrier differs by 0.03 eV between cluster and slab, or 4% of that value.", "zero_point_terms": "They are harmonic, from the vibrations of 10 atoms at and around the reacting bonds, with all the others held.", "warnings": "The optimiser's points go through the program's interface for dynamics, which can warn of a trajectory's energy whenever the search jumps to an unrelated structure. A real change of electronic state at a given structure shows against its single point, and is then listed as a doubt."}, "known_errors": ["Where 17 saddles from the same search were set against experiments, mostly for small molecules on silicon and metals, r²SCAN+rVV10's energy from the gas was off by 0.38 eV on average (70% of their mean size), and too low in 16. Against seven measured activation energies of eliminations from silanes, halodisilanes and germanes in the gas, r²SCAN+rVV10 with zero-point terms was off by 0.18 eV on average (8%), and missed our mark on the changes between like reactions (0.28 eV off, or about 100% of their mean size). On those molecules ωB97M-V (7%) and CCSD(T) (5%) met our marks. The highest step of one atom's removal didn't predict the measured activation energies of eight whole etches of Si and SiO₂, and missed our mark. Three of those, all by halogens or their atoms, had a stage for which no path to a stable product was found, and the other five were off by 0.8 eV on average (about 80%).", "In a random 44 steps with a whole barrier, a harder search from another seed moved that by a mean 0.04 eV (3%), and lowered no highest saddle by over 0.05 eV, but in two it found only a barrier 0.3 or 0.5 eV (5 or 48%) higher. Of eight with a partial or stray path, it lowered one by 1.05 eV (75% of those barriers' mean). Of 11 with no barrier, it gave a saddle in one. ", "Energies are electronic ones, extrapolated to no smearing, with no zero-point, thermal or entropy terms and no spin–orbit coupling. They hold for this slab and coverage, and the slab's size wasn't varied for this case.", "Only this bond was searched, so the etchant may react more easily at another. "], "doubts": ["The alloy is one random arrangement, with each layer half Ge and every dimer Si–Ge, whereas Ge gathers at a real face.", "Some of these results are doubtful; see the notes after them."], "reacting_bonds": {"mechanism_searched": "A search for the cleavage of just this bond found no path from the whole etchant and surface. So this one asked only for one O–O bond's parting beside it, and the equation tells what followed.", "how_the_search_began": "end on", "bonds_to_break": ["O81–O82"], "pairs_that_the_search_drew_together": ["Si53–O81"]}, "outcome": "One saddle was found on the path.", "values": [{"quantity": "barrier", "definition": "The energy of the saddle less that of the adsorbed complex. The path itself starts 0.19 eV above the latter, and no barrier between those two was calculated.", "eV": {"r²SCAN+rVV10": 0.71, "HSE06-D3(BJ)": 1.14, "rev-vdW-DF2": 0.57, "RPBE": 0.82, "ωB97M-V on a cluster": 1.35}, "agreement": "The slab's 3 methods with dispersion span 0.57 eV, or 80% of r²SCAN+rVV10's value.", "zero_point_term_to_add_eV": {"r²SCAN+rVV10": -0.05}}, {"quantity": "saddle's energy from the gas", "definition": "The energy of the saddle less that of the reactants apart. It's negative where the saddle lies below the gas's level.", "eV": {"r²SCAN+rVV10": 0.39, "HSE06-D3(BJ)": 0.86, "rev-vdW-DF2": 0.29, "RPBE": 0.94, "ωB97M-V on a cluster": 1.08}, "agreement": "The slab's 3 methods with dispersion agree on the sign, and span 0.57 eV, or 146% of r²SCAN+rVV10's value. RPBE, without dispersion, has the same sign as r²SCAN+rVV10.", "zero_point_term_to_add_eV": {"r²SCAN+rVV10": -0.02}}, {"quantity": "reverse barrier", "definition": "The energy of the saddle less that of the path's end.", "eV": {"r²SCAN+rVV10": 4.64, "HSE06-D3(BJ)": 4.92, "rev-vdW-DF2": 4.23, "RPBE": 4.2, "ωB97M-V on a cluster": 5.38}, "agreement": "The slab's 3 methods with dispersion span 0.69 eV, or 15% of r²SCAN+rVV10's value.", "zero_point_term_to_add_eV": {"r²SCAN+rVV10": -0.06}}, {"quantity": "largest rise", "definition": "Each method's own largest rise from one state to a later one, between the reactants and the products, among the states that it calculated. In r²SCAN+rVV10 it's from the adsorbed complex to the saddle.", "eV": {"r²SCAN+rVV10": 0.71, "HSE06-D3(BJ)": 1.14, "rev-vdW-DF2": 0.57, "RPBE": 0.94, "ωB97M-V on a cluster": 1.35}, "agreement": "The slab's 3 methods with dispersion span 0.57 eV, or 80% of r²SCAN+rVV10's value.", "zero_point_term_to_add_eV": {"r²SCAN+rVV10": -0.05}}, {"quantity": "adsorption energy", "definition": "The energy of the adsorbed complex less that of the reactants apart. It's negative where the gas binds, before it reacts. Only places near the reacting sites were searched.", "eV": {"r²SCAN+rVV10": -0.32, "HSE06-D3(BJ)": -0.28, "rev-vdW-DF2": -0.28, "RPBE": 0.11, "ωB97M-V on a cluster": -0.27}, "agreement": "The slab's 3 methods with dispersion agree on the sign, and span 0.04 eV, or 12% of r²SCAN+rVV10's value. RPBE, without dispersion, has the opposite sign to r²SCAN+rVV10.", "zero_point_term_to_add_eV": {"r²SCAN+rVV10": 0.03}}, {"quantity": "reaction energy", "definition": "The energy of the path's end less that of the reactants apart. It's negative where the step releases energy. The product is the minimum in which this path ends, and may not be the lowest.", "eV": {"r²SCAN+rVV10": -4.25, "HSE06-D3(BJ)": -4.06, "rev-vdW-DF2": -3.95, "RPBE": -3.27, "ωB97M-V on a cluster": -4.3}, "agreement": "The slab's 3 methods with dispersion agree on the sign, and span 0.30 eV, or 7% of r²SCAN+rVV10's value. RPBE, without dispersion, has the same sign as r²SCAN+rVV10.", "zero_point_term_to_add_eV": {"r²SCAN+rVV10": 0.03}}], "rate_constants": {"about": "log₁₀ of rates in s⁻¹ over one saddle at one site, by harmonic transition-state theory. Each takes its method's energies, and r²SCAN+rVV10's quantum vibrations of the atoms that the zero-point terms cover, with those under 50 cm⁻¹ raised to that. The spread is that of the methods with dispersion. It isn't the whole error, since tunnelling, other paths, anharmonic motion and the other atoms' entropy are left out. None is given where a barrier is too low for the theory, or from a molecule that the method binds by under 3kT. They haven't been checked against measurements, and aren't rates of growth or etching.", "tables": [{"of": "From the gas over the saddle. It's for a free site and an ideal gas at 1 Torr, and holds while adsorbed molecules mostly desorb again. None is given where they would mostly fill the site.", "rates": [{"celsius": 25, "log10_per_second": {"r²SCAN+rVV10": -4.3, "HSE06-D3(BJ)": -12.3, "rev-vdW-DF2": -2.6, "RPBE": -13.6, "ωB97M-V on a cluster": -15.9}, "spread_in_decades": 13.3}, {"celsius": 250, "log10_per_second": {"r²SCAN+rVV10": -1.4, "HSE06-D3(BJ)": -5.9, "rev-vdW-DF2": -0.4, "RPBE": -6.6, "ωB97M-V on a cluster": -8.0}, "spread_in_decades": 7.6}, {"celsius": 600, "log10_per_second": {"r²SCAN+rVV10": 0.4, "HSE06-D3(BJ)": -2.3, "rev-vdW-DF2": 1.0, "RPBE": -2.8, "ωB97M-V on a cluster": -3.6}, "spread_in_decades": 4.6}]}, {"of": "From the adsorbed complex over the saddle. The molecule can desorb instead, so this doesn't rank gases by how readily they react.", "rates": [{"celsius": 25, "log10_per_second": {"r²SCAN+rVV10": 0.9, "HSE06-D3(BJ)": -6.4, "rev-vdW-DF2": 3.3, "RPBE": null, "ωB97M-V on a cluster": -10.0}, "spread_in_decades": 13.3}, {"celsius": 250, "log10_per_second": {"r²SCAN+rVV10": 5.7, "HSE06-D3(BJ)": 1.6, "rev-vdW-DF2": 7.1, "RPBE": null, "ωB97M-V on a cluster": -0.5}, "spread_in_decades": 7.6}, {"celsius": 600, "log10_per_second": {"r²SCAN+rVV10": 8.3, "HSE06-D3(BJ)": 5.8, "rev-vdW-DF2": 9.2, "RPBE": null, "ωB97M-V on a cluster": 4.6}, "spread_in_decades": 4.6}]}, {"of": "Backwards from the path's end over the saddle.", "rates": [{"celsius": 25, "log10_per_second": {"r²SCAN+rVV10": -65.2, "HSE06-D3(BJ)": -69.8, "rev-vdW-DF2": -58.2, "RPBE": -57.7, "ωB97M-V on a cluster": -77.5}, "spread_in_decades": 19.3}, {"celsius": 250, "log10_per_second": {"r²SCAN+rVV10": -31.7, "HSE06-D3(BJ)": -34.4, "rev-vdW-DF2": -27.8, "RPBE": -27.5, "ωB97M-V on a cluster": -38.8}, "spread_in_decades": 11.0}, {"celsius": 600, "log10_per_second": {"r²SCAN+rVV10": -13.9, "HSE06-D3(BJ)": -15.5, "rev-vdW-DF2": -11.6, "RPBE": -11.4, "ωB97M-V on a cluster": -18.2}, "spread_in_decades": 6.6}]}]}, "states": {"about": "All of these are r²SCAN+rVV10's, unless a key names another method. An atom's number is its place in the cell, and a bonded neighbour is any atom within about 1.3 times the sum of the covalent radii, which at a saddle can be a mere contact. Energies count from the surface before the step, with any arriving gas far away. An imaginary wavenumber is from DFT's curvature along a direction that the optimiser's model gave, so its size is a lower limit. Stiff vibrations are the harmonic ones above 1300 cm⁻¹, of the atoms around the reacting bonds alone. Bader's charges are left out where their basins were doubtful, and on a slab with covalent bonds between like atoms, where their signs can mislead. Löwdin's are on another scale, and are too positive by the electrons that their orbitals miss, as their mean shows. A slab's gap and edges are those of the whole thin slab at its k-points, surface states and underside included, so they aren't the material's own. Those points omit Γ, so they can overstate even the slab's gap, and serve only to compare states. Where a molecule has no bound empty level, its LUMO is a state of its box. The dipole is the whole cell's, and is positive where its positive end is on top.", "in_order": [{"state": "the surface before the step", "is": "a minimum", "stiff_vibrations_per_cm": [2062, 2161], "bonded_neighbours_Å": {"Si53": "H77 1.49, Ge46 2.38, Ge45 2.39, Ge50 2.44"}, "loewdin_charges_e": {"Si53": 0.23, "mean of all atoms": 0.03}, "gap_eV": {"r²SCAN+rVV10": 1.68, "HSE06-D3(BJ)": 2.07}, "band_edges_from_the_vacuum_eV": {"r²SCAN+rVV10": {"highest_filled": -5.06, "lowest_empty": -3.38}, "HSE06-D3(BJ)": {"highest_filled": -5.27, "lowest_empty": -3.2}}, "dipole_e_Å": 0.01}, {"state": "the arriving gas", "is": "a molecule of H₂O₂", "lengths_Å": {"O81–O82": 1.45}, "stiff_vibrations_per_cm": [1335, 1441, 3755, 3759], "bonded_neighbours_Å": {"O81": "H83 0.97, O82 1.45", "O82": "H84 0.97, O81 1.45"}, "loewdin_charges_e": {"O81": -0.36, "O82": -0.36, "mean of all atoms": 0.04}, "homo_lumo_gap_eV": {"r²SCAN+rVV10": 5.96, "HSE06-D3(BJ)": 7.36}}, {"state": "the adsorbed complex", "is": "a minimum off the path, the lowest that was found with the gas whole, which may lie at another site", "energy_eV": -0.32, "lengths_Å": {"O81–O82": 1.45, "H84–H80": 1.82, "H83–Si53": 2.88}, "stiff_vibrations_per_cm": [1354, 1424, 2066, 2109, 3622, 3677], "bonded_neighbours_Å": {"Si53": "H77 1.50, Ge46 2.39, Ge45 2.39, Ge50 2.44", "H80": "Ge56 1.55", "O81": "H83 0.97, O82 1.45", "O82": "H84 0.97, O81 1.45", "H83": "O81 0.97", "H84": "O82 0.97"}, "loewdin_charges_e": {"Si53": 0.21, "H80": -0.06, "O81": -0.35, "O82": -0.34, "H83": 0.42, "H84": 0.42, "mean of all atoms": 0.03}, "gap_eV": {"r²SCAN+rVV10": 1.67, "HSE06-D3(BJ)": 2.07}, "dipole_e_Å": -0.06}, {"state": "the path's start", "is": "a minimum", "energy_eV": -0.13, "lengths_Å": {"O81–O82": 1.44, "Si53–O81": 2.77}}, {"state": "the saddle", "is": "a saddle", "energy_eV": 0.39, "lengths_Å": {"O81–O82": 1.7, "Si53–O81": 1.92}, "imaginary_wavenumber_per_cm": 400, "stiff_vibrations_per_cm": [2031, 2139, 3575, 3764], "bonded_neighbours_Å": {"Si53": "H77 1.49, O81 1.92, Ge46 2.39, Ge45 2.52, Ge50 2.53", "O81": "H83 0.98, Si53 1.92", "O82": "H84 0.97"}, "loewdin_charges_e": {"Si53": 0.48, "O81": -0.39, "O82": -0.46, "mean of all atoms": 0.03}, "gap_eV": {"r²SCAN+rVV10": 0.77, "HSE06-D3(BJ)": 1.08}, "dipole_e_Å": 0.06}, {"state": "the path's end", "is": "a minimum", "energy_eV": -4.25, "lengths_Å": {"O81–O82": 2.92, "Si53–O81": 1.64}, "stiff_vibrations_per_cm": [1634, 2051, 2164, 3687, 3858], "bonded_neighbours_Å": {"Si53": "H77 1.49, O81 1.64, Ge46 2.37, Ge50 2.43", "O81": "Si53 1.64, Ge45 1.84", "O82": "H84 0.96, H83 0.97"}, "loewdin_charges_e": {"Si53": 0.76, "O81": -0.76, "O82": -0.7, "mean of all atoms": 0.03}, "gap_eV": {"r²SCAN+rVV10": 1.8, "HSE06-D3(BJ)": 2.2}, "dipole_e_Å": 0.14, "other_bonds_since_the_reactants": "Ge45–O81 and O82–H83 formed, and Ge45–Si53 and O81–H83 parted"}]}, "structures": {"about": "Positions in Å of the reacting groups and the atoms that hold them, with the vacuum along +z. The minima and saddles are r²SCAN+rVV10's. The slab is periodic in its plane, so two bonded atoms may be printed a cell apart.", "the path's start": "Ge45 9.63 4.27 13.89; Ge46 12.32 7.00 13.96; Ge50 8.75 7.83 15.09; Si53 10.46 6.11 15.19; H77 10.66 5.86 16.63; O81 12.38 4.22 15.85; O82 13.30 5.03 16.60; H83 12.81 4.21 14.97; H84 13.82 4.34 17.05", "the saddle": "Ge45 9.61 4.23 13.89; Ge46 12.34 7.04 13.92; Ge50 8.80 7.74 15.09; Si53 10.66 6.03 15.29; H77 10.69 6.23 16.77; O81 11.75 4.51 15.69; O82 13.19 4.92 16.49; H83 12.17 4.10 14.91; H84 13.00 4.42 17.29", "the path's end": "Ge45 9.54 4.03 13.87; Ge46 12.33 7.06 13.92; Ge50 8.73 7.89 15.14; Si53 10.64 6.43 15.47; H77 11.07 6.69 16.87; O81 10.39 4.82 15.30; O82 13.14 4.94 16.28; H83 12.30 4.48 16.12; H84 13.19 5.04 17.23"}, "notes_on_the_results": {"doubts": ["By the path's end, Ge45–Si53 and O81–H83 parted too. The search didn't ask for that, and the energies include it."]}, "run_times": ["search for the step's paths with the learned potential PET-MAD and D3(BJ), 2 runs (84 atoms): 2,253 to 3,196 s each on 16 vCPUs (AMD EPYC).", "starts for a second search with the learned potential PET-MAD and D3(BJ), 2 runs (84 atoms): 191 to 194 s each on 8 vCPUs (AMD EPYC, Intel Xeon).", "searches for saddles and their ends with a learned potential, and not DFT, 2 runs (84 atoms): 223 to 258 s each on one shared H100.", "search for the lowest product with the learned potential PET-MAD and D3(BJ) (84 atoms): 201 s on 16 vCPUs (AMD EPYC).", "r²SCAN+rVV10 relaxation, with the learned potential PET-MAD choosing the steps, 10 runs (80 to 84 atoms): 49 to 151 s each on 16 vCPUs (AMD EPYC, Intel Xeon, Intel Xeon 6975P-C).", "r²SCAN+rVV10 single point, with a search for lower electronic states, 13 runs (80 to 84 atoms): 74 to 244 s each on 16 vCPUs (AMD EPYC, AMD EPYC 9755, Intel Xeon).", "r²SCAN+rVV10 relaxation of a molecule in the DFT code, with the learned potential PET-MAD choosing the steps (4 atoms): 34 s on 8 vCPUs (Intel Xeon).", "r²SCAN+rVV10 single point of a molecule in the DFT code, with a search for lower electronic states (4 atoms): 22 s on 8 vCPUs (AMD EPYC).", "rev-vdW-DF2 single point of a molecule in the DFT code, with a search for lower electronic states (4 atoms): 14 s on 8 vCPUs (AMD EPYC).", "RPBE single point of a molecule in the DFT code, with a search for lower electronic states (4 atoms): 11 s on 8 vCPUs (AMD EPYC).", "HSE06-D3(BJ) single point of a molecule in the DFT code, with a search for lower electronic states (4 atoms): 21 s on 8 vCPUs (AMD EPYC).", "ωB97M-V single point of a molecule in the DFT code, with a search for lower electronic states (4 atoms): 61 s on 8 vCPUs (AMD EPYC).", "rev-vdW-DF2 single point, with a search for lower electronic states, 2 runs (80 to 84 atoms): 89 to 245 s each on 16 vCPUs (AMD EPYC, Intel Xeon).", "RPBE single point, with a search for lower electronic states, 2 runs (80 to 84 atoms): 66 to 70 s each on 16 vCPUs (AMD EPYC, Intel Xeon 6975P-C).", "HSE06-D3(BJ) single point, with a search for lower electronic states (80 atoms): 17 s on one H200.", "ωB97M-V single point, with a search for lower electronic states (80 atoms): 38 s on one H200.", "HSE06-D3(BJ) single point, with a search for lower electronic states (84 atoms): 519 s on 16 vCPUs (AMD EPYC).", "ωB97M-V single point, with a search for lower electronic states (84 atoms): 2,090 s on 16 vCPUs (Intel Xeon).", "r²SCAN+rVV10 force constants by finite differences in the DFT code, 6 runs (80 to 84 atoms): 364 to 1,906 s each on 16 vCPUs (AMD EPYC, AMD EPYC 9755, Intel Xeon).", "r²SCAN+rVV10 force constants by finite differences in the DFT code (4 atoms): 80 s on 8 vCPUs (AMD EPYC).", "r²SCAN+rVV10 search for saddles and their ends in the DFT code, with the learned potential PET-MAD choosing the steps (84 atoms): 1,279 s on 16 vCPUs (AMD EPYC).", "rev-vdW-DF2 single points on 3 structures in the DFT code, with a search for lower electronic states (84 atoms): 383 s on 16 vCPUs (AMD EPYC 9755).", "RPBE single points on 3 structures in the DFT code, with a search for lower electronic states (84 atoms): 346 s on 16 vCPUs (AMD EPYC 9755).", "HSE06-D3(BJ) single points on 3 structures in the DFT code, with a search for lower electronic states (84 atoms): 113 s on one H100.", "single points of a molecule or a capped cluster in HSE06-D3(BJ), ωB97M-V, r²SCAN+rVV10, in a triple-zeta basis, in the DFT code, 5 runs (4 to 29 atoms): 7 to 74 s each on 8 vCPUs (AMD EPYC, AMD EPYC 9755).", "search for open lines to the bond with the learned potential PET-MAD and D3(BJ) (84 atoms): 380 s on 16 vCPUs (Intel Xeon).", "r²SCAN+rVV10 search for a direct attack in the DFT code, with the learned potential PET-MAD choosing the steps (84 atoms): 945 s on 16 vCPUs (Intel Xeon).", "search for an intact product with the learned potential PET-MAD and D3(BJ) (84 atoms): 484 s on 16 vCPUs (AMD EPYC)."]}